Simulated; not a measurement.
{"formula": "Bi2InS4F", "space_group": "C2/m", "property": "Seebeck coefficient against doping and temperature", "of": {"carriers": "holes"}, "method": {"name": "Boltzmann equation at a constant relaxation time, on HSE06's bands with spin–orbit coupling, as our own script fitted them to its levels and r²SCAN's", "program": "The DFT code and BoltzTraP2 26.3.1", "known_error": "In our only tests with gaps over 1 eV in r²SCAN, on three oxides and TiCoSb, whose gaps reach 2.2 eV, it fell short of all 14 measured coefficients, typically by a third."}, "notes": ["BoltzTraP2 interpolated the bands from 577 k-points that symmetry leaves distinct, and misses further points near the edges by about 2 meV.", "Each mass is that of one parabolic band with as many holes and the same conductivity or Seebeck coefficient.", "The values without an axis are for grains of all orientations side by side. In so low a symmetry the axes are the conductivity's principal ones, which are found anew at each doping and temperature.", "While one sign of carrier conducts, the coefficient depends on how the relaxation time changes with energy, and not on its length. The second set of values has scattering in proportion to the density of states, which in doped crystals missed measurements by more, nearly always falling short, and sometimes had the wrong sign.", "Doping only moves the Fermi level in the static crystal's bands, which is crude at 10²¹ per cm³. Phonon drag and polarons are left out, and whether the crystal can be so doped or so heated isn't calculated.", "The remaining notes are on the crystal's structure and ground state.", "Without spin–orbit coupling, the gap in r²SCAN of a compound of Pb, Bi or Po can be far wider than the real one, as it is in PbTe and Bi₂Te₃.", "With spin–orbit coupling a gap in r²SCAN is usually too narrow, so it needn't be nearer the real one than the gap without."], "caution": "Some of these results are doubtful; see the notes after them.", "values": {"net_doping_per_cm3": [1e+18, 1e+19, 1e+20, 1e+21], "seebeck_coefficient_microvolt_per_K": {"300 K": [648, 451, 260, 95], "600 K": [744, 546, 350, 166], "900 K": [800, 602, 405, 215]}, "seebeck_coefficient_with_scattering_by_density_of_states_microvolt_per_K": {"300 K": [543, 347, 171, 58], "600 K": [673, 475, 282, 120], "900 K": [743, 545, 349, 171]}, "seebeck_coefficient_by_axis_microvolt_per_K": {"best conducting": {"300 K": [629, 431, 241, 107], "600 K": [717, 519, 323, 175], "900 K": [809, 611, 414, 222]}, "second": {"300 K": [668, 470, 278, 73], "600 K": [758, 560, 362, 140], "900 K": [773, 575, 378, 191]}, "third": {"300 K": [686, 488, 296, 129], "600 K": [792, 593, 396, 208], "900 K": [840, 642, 444, 248]}}, "conductivity_over_relaxation_time_1e18_per_ohm_m_s": {"300 K": [0.025, 0.25, 2.4, 20], "600 K": [0.019, 0.19, 1.9, 17], "900 K": [0.017, 0.17, 1.7, 16]}, "conductivity_over_relaxation_time_by_axis_1e18_per_ohm_m_s": {"best conducting": {"300 K": [0.04, 0.39, 3.7, 26], "600 K": [0.026, 0.26, 2.5, 23], "900 K": [0.022, 0.22, 2.2, 22]}, "second": {"300 K": [0.027, 0.27, 2.7, 26], "600 K": [0.024, 0.24, 2.4, 20], "900 K": [0.02, 0.2, 1.9, 17]}, "third": {"300 K": [0.0069, 0.069, 0.7, 7.5], "600 K": [0.0077, 0.077, 0.77, 8.0], "900 K": [0.0082, 0.082, 0.83, 8.5]}}, "fermi_level_below_the_valence_band_top_eV": {"300 K": [-0.12, -0.06, 0.0, 0.1], "600 K": [-0.31, -0.19, -0.07, 0.07], "900 K": [-0.53, -0.35, -0.17, 0.03]}, "conductivity_mass_in_electron_masses": {"300 K": [1.1, 1.1, 1.2, 1.4], "600 K": [1.5, 1.5, 1.5, 1.7], "900 K": [1.7, 1.7, 1.7, 1.8]}, "seebeck_mass_in_electron_masses": {"300 K": [3.3, 3.3, 3.4, 3.4], "600 K": [3.5, 3.5, 3.5, 3.6], "900 K": [3.6, 3.6, 3.6, 3.7]}, "highest_power_factor_over_relaxation_time_1e10_W_per_m_K2_s": {"300 K": 22, "600 K": 47, "900 K": 73}, "doping_at_that_power_factor_per_cm3": {"300 K": 4e+20, "600 K": 1e+21, "900 K": 1e+21}, "seebeck_coefficient_at_that_power_factor_microvolt_per_K": {"300 K": 154, "600 K": 166, "900 K": 215}, "gap_of_these_bands_eV": 2.22}, "structure": {"cell": {"a": 12.732, "b": 3.824, "c": 9.488, "beta": 125.86}, "sites": [["Bi", "4i", 0.1731, 0, 0.7301], ["In", "2a", 0, 0, 0], ["S", "4i", 0.2016, 0, 0.3123], ["S", "4i", 0.3849, 0, 0.0607], ["F", "2d", 0, 0.5, 0.5]], "relaxed_in": "r²SCAN", "starting_structure": "a calculated one from the Open Quantum Materials Database"}, "ground_state": {"method": "r²SCAN", "program": "dft", "energy_above_hull_meV_per_atom": 65, "magnetic_order": "none"}, "notes_on_the_results": {"notes": ["The bands are r²SCAN's, corrected by a fit to HSE06's own levels at 60 k-points. Near the edges the fit misses a point that is left out of it by about 8 meV, on average.", "The bands have a gap of 2.22 eV, against a gap of 1.75 eV in r²SCAN with spin–orbit coupling.", "Within 0.3 eV of their top, the valence bands have maxima at the zone-boundary point k = (0, 0, 0.5) (one valley), at Γ (one valley, 0.02 eV lower), at a point near k = (0, 0.31, 0.5) (2 valleys, 0.13 eV lower), at a point near k = (0.01, 0.25, 0.49) (2 valleys, 0.20 eV lower) and further off at other points. Here k is in the reciprocal axes of the conventional cell. Valleys with a barrier of under 15 meV between them count as one.", "The highest power factor is sought among the dopings of 10¹⁷ to 10²¹ per cm³ that give the coefficient the carriers' own sign, and leave the Fermi level within 0.5 eV of the gap. At 600 and 900 K it is still rising at one of those limits.", "The remaining notes are on the crystal's structure and ground state.", "The crystal's relaxation moved far from the starting structure."]}, "run_times": {"this_property": ["r²SCAN+SOC single point with band energies, 8 runs (8 atoms, 48 k-points): from 9 s (bands at 12 k-points) to 27 s (bands at 97 k-points) on 16 vCPUs, summing to 2.6 min.", "Gaussian-process model of a hybrid's correction to the bands, 3 runs: 1 to 2 s each on 4 vCPUs (AMD EPYC), summing to 4 s.", "HSE06+SOC single point with band energies, 2 runs (8 atoms, 24 k-points, light settings): 88 s (bands at 20 k-points) and 3.0 min (bands at 28 k-points) on 16 vCPUs (Intel Xeon).", "BoltzTraP2, band interpolation and Boltzmann transport (8 atoms, 7 bands, 577 irreducible k-points): 4 s on 4 vCPUs (AMD EPYC).", "BoltzTraP2, band interpolation and search for valleys (8 atoms, 7 bands, 577 irreducible k-points): 3 s on 4 vCPUs (AMD EPYC).", "Together these used 1.9 vCPU-hours."]}}